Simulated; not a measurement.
{"formula": "Y4SeS3", "space_group": "Pm-3m", "property": "optical response and colour of a metal", "method": {"name": "r²SCAN", "program": "dft", "known_error": "In our tests on 21 metals, its reflectance near 633 nm missed the measured one by 4 percentage points in the median, but by 19 to 28 in copper, TiN and AuAl₂, and in an earlier test by 38 in VN."}, "notes": ["The spectrum is that of independent particles, without local fields or spin–orbit coupling. The free electrons' damping isn't calculated, but taken as 0.1 eV. The transitions between bands are smeared by 0.1 eV, and their lifetimes, which would smooth peaks and dips, are left out.", "A reflectance is a flat surface's at normal incidence, and the colour is that of its mirror reflection in daylight. They and ε are means over polarisations. The film is free-standing and has that mean ε, and the sunlight is AM1.5G. The sphere is far smaller than the wavelength, and a value for a range is a mean over photon energy.", "The lowest plasmon is taken as the first energy at which ε₁ rises through zero with an ε₂ under 2, or under 5 if that zero is sharp. The strongest peak of energy loss can lie far higher."], "values": {"unscreened_plasma_energy_of_free_electrons_eV": 6.6, "lowest_plasmon_eV": 2.99, "interband_onset_eV": null, "width_of_clear_window_above_plasmon_eV": 0.0, "reflectance_percent": {"450 nm": 35, "550 nm": 76, "633 nm": 86, "650 nm": 87}, "permittivity_at_633_nm": {"ε1": -7.1, "ε2": 1.7}, "interband_ε2": {"0.5 eV": 5.3, "0.75 eV": 2.2, "1 eV": 1.5, "1.25 eV": 1.4, "1.5 eV": 1.2, "2 eV": 1.1, "3 eV": 1.2, "5 eV": 3.3}, "plasmonic_quality_−ε1/ε2_at_633_nm": 4.1, "colour_CIELAB": {"L*": 89, "a*": -5, "b*": 36, "C*": 36}, "sunlight_absorbed_by_an_opaque_piece_percent": 22, "daylight_through_a_10_nm_film_percent": 79, "absorption_of_a_small_sphere_in_water_um2_per_um3": {"400 to 700 nm": 66, "700 to 1350 nm": 2.4}, "mean_interband_ε2_from_800_to_2500_nm": 2.0}, "structure": {"cell": {"a": 5.589}, "sites": [["Y", "1a", 0, 0, 0], ["Y", "3c", 0, 0.5, 0.5], ["Se", "1b", 0.5, 0.5, 0.5], ["S", "3d", 0.5, 0, 0]], "relaxed_in": "r²SCAN", "starting_structure": "a calculated one from the Alexandria database"}, "ground_state": {"method": "r²SCAN", "program": "dft", "energy_above_hull_meV_per_atom": 31, "magnetic_order": "none"}, "notes_on_the_results": {"notes": ["With the transitions between bands, the lowest plasmon lies at 2.99 eV, where the mean ε₁ rises through zero and ε₂, with the free electrons' part, is 1.3.", "The mean ε₂ of the transitions between bands is already over 1 at 0.3 eV, the lowest energy that is looked at, so no onset is given. But it falls under 1 higher up. Counting only energies below 5 eV, it stays there longest from 3.20 eV, and that stretch ends at 4.33 eV. It is over 1 at the plasmon, so no clear window, in which it would stay under 1, opens there.", "Between 0.5 and 5 eV, a small sphere of it in water absorbs with its most prominent peak at 2.33 eV, where its cross-section for each volume is 172 μm² per μm³ and ε is −3.4 + 1.4i. The sphere's plasmon needs ε₁ near −3.5 and a small ε₂.", "The remaining notes are on the crystal's structure and ground state.", "The crystal lies 31 meV per atom above another structure of this formula, one from Alexandria in space group P6_3/mmc."]}, "run_times": {"this_property": ["r²SCAN single point with independent-particle optics (8 atoms, 500 k-points, 113 bands, k·p interpolation between the k-points): 58 s on 4 vCPUs (Intel Xeon)."]}}